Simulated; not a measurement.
{"formula": "Sn5O2(PO4)2", "space_group": "P-1", "property": "surface energy and band edges", "of": {"face": "(0 1 0)", "termination": "O, with O at 0.64 Å and 2 Sn at 1.06 Å beneath it as cut"}, "method": {"name": "r²SCAN on a slab, with HSE06 for the band edges that are marked so", "program": "dft", "known_error": "In our tests on ten faces, ionisation energies were on average 0.4 eV off in HSE06 and 0.8 in r²SCAN, and up to 1.1 and 1.7 too low (MgO), and seven faces' affinities 0.3 and 0.4 eV off on average, and up to 0.9 and 1.2; the surface energy is untested."}, "notes": ["The slab is bare and stoichiometric. A learned potential (PET-OMat) chose its cut and starting positions, from which r²SCAN relaxed it, with its middle held. A reconstruction may have been missed.", "The values leave out spin–orbit coupling.", "The remaining notes are on the crystal's structure and ground state.", "The gap in r²SCAN is typically 20 to 30% too narrow, by our tests."], "values": {"surface_energy_J_per_m2": 0.26, "ionisation_energy_eV": 6.27, "electron_affinity_eV": 3.24, "ionisation_energy_hse06_eV": 6.57, "electron_affinity_hse06_eV": 3.03, "gap_at_face_eV": 3.03, "tensile_surface_stress_averaged_over_directions_N_per_m": 0.1, "outer_atoms_move_out_from_slab_middle_A": {"O": -0.31}}, "structure": {"cell": {"a": 7.209, "b": 7.233, "c": 12.994, "alpha": 88.56, "beta": 86.54, "gamma": 61.73}, "sites": [["Sn", "2i", -0.0023, 0.3064, 0.3349], ["Sn", "2i", 0.062, 0.7664, 0.3684], ["Sn", "2i", 0.1964, 0.194, 0.8819], ["Sn", "2i", 0.325, 0.6928, 0.1249], ["Sn", "2i", 0.4432, 0.7828, 0.6414], ["P", "2i", 0.0617, 0.8029, 0.8954], ["P", "2i", 0.4768, 0.2385, 0.6223], ["O", "2i", 0.061, 0.7084, 0.212], ["O", "2i", 0.0792, 0.7089, 0.0062], ["O", "2i", 0.1112, 0.6266, 0.8172], ["O", "2i", 0.1154, 0.9093, 0.6494], ["O", "2i", 0.1673, 0.025, 0.1144], ["O", "2i", 0.2232, 0.8839, 0.8808], ["O", "2i", 0.3194, 0.4737, 0.6134], ["O", "2i", 0.3473, 0.7908, 0.3051], ["O", "2i", 0.3582, 0.1197, 0.6655], ["O", "2i", 0.4105, 0.8519, 0.4824]], "relaxed_in": "r²SCAN", "starting_structure": "a calculated one from the Materials Project", "slab": {"atoms": 102, "thickness_A": 19.1, "surface_cell": {"a": 7.21, "b": 12.99, "gamma": 93.5}}}, "ground_state": {"method": "r²SCAN", "program": "dft", "energy_above_hull_meV_per_atom": 0, "magnetic_order": "none"}, "notes_on_the_results": {"notes": ["The cut breaks 2.1 Sn–O (2.15 Å) bonds per nm², besides 4.3 Sn–O (2.81 to 3.00 Å) contacts, for the two new faces together."]}, "run_times": {"this_property": ["The learned potential PET-OMat, first guess at the structure, which DFT may not use (34 atoms): 24 s on 4 vCPUs (Intel Xeon).", "The learned potential PET-OMat, screening and relaxations of candidate slabs, 3 runs (at most 128 atoms): from 1.8 min (1 face) to 14 min (12 faces) on 16 vCPUs (AMD EPYC), summing to 20 min.", "r²SCAN relaxation in a fixed cell, 6 runs (cell with vacuum): from 26 s (34 atoms, 9 k-points, 8 steps) to 1.7 min (102 atoms, 6 k-points, 7 steps) on 16 vCPUs, summing to 6.6 min.", "r²SCAN single point (68 atoms, 6 k-points, cell with vacuum): 3 s on one H100 GPU.", "r²SCAN single point, 3 runs (34 atoms): from 21 s (4 k-points, cell with vacuum) to 67 s (24 k-points) on 4 vCPUs, summing to 2.1 min.", "r²SCAN single point, 8 runs: from 12 s (34 atoms, 18 k-points) to 50 s (102 atoms, 6 k-points, cell with vacuum) on 16 vCPUs (AMD EPYC), summing to 3.2 min.", "r²SCAN single point with band energies, 4 runs: from 14 s (34 atoms, 18 k-points, bands at 1 k-point) to 1.8 min (102 atoms, 6 k-points, bands at 17 k-points, cell with vacuum) on 16 vCPUs (AMD EPYC), summing to 4.3 min.", "r²SCAN single point with band energies (34 atoms, 12 k-points, bands at 1 k-point): 23 s on 4 vCPUs (AMD EPYC).", "HSE06 single point with band energies (34 atoms, 12 k-points, bands at 5 k-points): 49 s on 16 vCPUs (AMD EPYC).", "HSE06 single point, 3 runs (cell with vacuum): from 28 s (34 atoms, 4 k-points) to 63 s (68 atoms, 2 k-points) on 16 vCPUs (AMD EPYC), summing to 2.5 min.", "Together these used 10 vCPU-hours and 3 s of an H100.", "These runs were for 3 cuts of its faces together."]}}